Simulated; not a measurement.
{"formula": "Al5O6(BO3)", "space_group": "Cmc2_1", "property": "orbital make-up of the electronic states", "method": {"name": "r²SCAN, with Löwdin's projections of the states", "program": "our DFT code", "known_error": "In our tests on 61 crystals, our DFT code and VASP agreed within 0.05 eV on a centre and 1 point on a share nine times in ten, but another choice of orbitals often changes a share by 10 to 60% of itself, and typically moves a centre by 0.1 eV, or by 0.3 for an early metal's d and 0.7 for a metal's p."}, "notes": ["Our DFT code projects the states on free atoms' orbitals, made orthogonal by Löwdin's method, and our own script averages over energy, so counts and shares are approximate.", "A shell's centre is the mean energy of the middle 80% of its filled states, over all its element's atoms, and its marks are the means around their 10% and 90% points. Its count includes its share of the bonds, so a formally empty shell has one too.", "What a shell has below the lowest energy that is counted, as in the 2s bands of N, O and F, is left out, so its count can be short.", "Energies are from the valence-band top, and states are counted down to −12 eV. A shell may have gaps between its marks, so its centre is a mean and needn't be a level. Weight in a distant band can pull a mark far out, and the centre too.", "The shares of the highest filled and the lowest empty state are means over any states that are degenerate with them. Those within 0.3 eV can differ, since a flatter band nearby can outweigh that state.", "The remaining notes are on the crystal's structure and ground state.", "The gap in r²SCAN is typically 20 to 30% too narrow, by our tests."], "caution": "Some of these results are doubtful; see the notes after them.", "values": {"filled_shells": {"Al 3p": {"electrons_per_atom": 0.7, "centre_eV": -3.45, "lower_mark_eV": -5.7, "upper_mark_eV": -1.4}, "B 2p": {"electrons_per_atom": 1.1, "centre_eV": -4.63, "lower_mark_eV": -6.5, "upper_mark_eV": -2.3}, "O 2p": {"electrons_per_atom": 5.2, "centre_eV": -2.55, "lower_mark_eV": -5.7, "upper_mark_eV": -0.6}}, "shares_within_0.3_eV_of_the_valence_band_top_percent": {"O 2p": 97, "Al 3p": 1, "the rest": 2}, "shares_within_0.3_eV_of_the_conduction_band_bottom_percent": {"Al 3p": 11, "O 2p": 2, "B 2p": 1, "the rest": 86}, "shares_of_the_highest_filled_state_percent": {"O 2p": 98, "Al 3p": 1, "the rest": 1}, "shares_of_the_lowest_empty_state_percent": {"Al 3p": 2, "O 2p": 1, "the rest": 97}}, "structure": {"cell": {"a": 5.678, "b": 14.996, "c": 7.698}, "sites": [["Al", "4a", 0, 0.0563, 0.0001], ["Al", "4a", 0, 0.2031, 0.3508], ["Al", "4a", 0, 0.2444, 0], ["Al", "8b", 0.248, 0.116, 0.6844], ["B", "4a", 0, 0.4846, 0.4623], ["O", "4a", 0, 0.0456, 0.6115], ["O", "4a", 0, 0.1478, 0.1472], ["O", "4a", 0, 0.1696, 0.8161], ["O", "4a", 0, 0.3088, 0.2489], ["O", "4a", 0, 0.4536, 0.0911], ["O", "8b", 0.2104, 0.4522, 0.398], ["O", "8b", 0.2428, 0.1903, 0.4842]], "relaxed_in": "r²SCAN", "starting_structure": "a calculated one from the Materials Project"}, "ground_state": {"method": "r²SCAN", "program": "our DFT code", "energy_above_hull_meV_per_atom": 0, "magnetic_order": "none"}, "notes_on_the_results": {"notes": ["The rest of the states lies in shells that aren't named, such as most elements' outer s, or in no orbital, as between the atoms. At the conduction-band bottom it is so large that the named shells are a poor description."]}, "run_times": {"this_property": ["Our DFT code, r²SCAN single point with density of states (30 atoms, 100 k-points, 968-point k-mesh for the density of states): 55 s on 16 vCPUs (AMD EPYC)."]}}